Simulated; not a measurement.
{"formula": "LiIn(CN2)2", "space_group": "Pbcn", "property": "large polarons", "method": {"name": "r²SCAN, by Fröhlich's model and Feynman's solution of it, from the band masses, the Born charges and the vibrations at Γ", "program": "dft", "known_error": "In our tests on six simple semiconductors and halides, the electrons' coupling lay within 20% of the value that follows from measurements in five (listed by Devreese, arXiv:cond-mat/0004497) and was half of it in CuCl (whose measured phonon we took from memory), and holes, edges of d or f bands and compounds of Pb, Bi or Po weren't tested."}, "notes": ["Spin–orbit coupling is left out. Where an edge is made of the levels of In, other than s levels, it can change that carrier's mass severalfold, and the other values change with the mass.", "Masses are in electron masses, at the polar phonons' energy from each band edge, and α is the Fröhlich coupling. The model leaves out short-range forces, which can trap a carrier whatever its α.", "Here k is in the reciprocal vectors of the cell that is given.", "The remaining notes are on the crystal's structure and ground state.", "The gap in r²SCAN is typically 20 to 30% too narrow, by our tests."], "structure": {"cell": {"a": 9.567, "b": 6.756, "c": 5.866}, "sites": [["Li", "4c", 0, 0.1135, 0.25], ["In", "4c", 0, 0.6326, 0.25], ["C", "8d", 0.2505, 0.122, 0.5833], ["N", "8d", 0.1241, 0.1286, 0.5905], ["N", "8d", 0.1204, 0.3879, 0.075]], "relaxed_in": "r²SCAN", "starting_structure": "a calculated one from the Materials Project"}, "values": {"electron_frohlich_coupling": null, "electron_polaron_binding_meV": null, "electron_polaron_mass_m_e": null, "hole_frohlich_coupling": null, "hole_polaron_binding_meV": null, "hole_polaron_mass_m_e": null, "mean_longitudinal_polar_phonon_meV": 53}, "ground_state": {"method": "r²SCAN", "program": "dft", "energy_above_hull_meV_per_atom": 0, "magnetic_order": "none"}, "notes_on_the_results": {"notes": ["ε∞ is 3.71 and ε₀ is 13.2, and 1/ε∞ − 1/ε₀, as a mean over directions, is 0.199. The longitudinal polar modes that screen most lie between 28 and 85 meV. One mean stands for them only roughly.", "Electrons, at a point near k = (0, 0, 0.39): the conductivity mass is 1.1, and α uses ⟨√m⟩² = 1.5. Summed over the polar modes, α is 4.41, and with a mean phonon of 51 meV the length √(ħ/2mω) is 7.0 Å. The polaron is bound by 238 meV, and its mass is 6.0. With the band's anisotropy, the coupling is taken to add to the polaron's mass as α = 5.67 would in a round band. By direction and band, the masses run from about 0.56 to 11 or more, so one mass stands for them only roughly. The polaron's mass is unsure, since at so strong a coupling it rises steeply with any error in α, and the carrier may trap itself. None of these numbers for the electrons counts as a value, since in r²SCAN another valley at a point near k = (0, 0.16, 0), or a flat stretch of the band, lies within 0.05 eV of their edge, and the model leaves that out.", "Holes, at a point near k = (0, 0, 0.4): the conductivity mass is 0.90, and α uses ⟨√m⟩² = 1.8, over 2 bands. Summed over the polar modes, α is 4.60, and with a mean phonon of 52 meV the length √(ħ/2mω) is 6.5 Å. The polaron is bound by 254 meV, and its mass is 3.5. The bands' mixing, which is left out, would make the polaron heavier. By direction and band, the masses run from about 0.85 to 8.2 or more, so one mass stands for them only roughly. At 0.50 Å⁻¹ from this edge the band is still within 0.02 eV of it, where even the heaviest fitted mass would put it 0.12 eV away. So the band is flatter along that way than the model takes it to be, or has another valley there, and these carriers' values are rough. None of these numbers for the holes counts as a value, since their band is so far from a parabola that the fitted conductivity mass may be far too light."]}, "run_times": {"this_property": ["r²SCAN DFPT Γ-point phonons, permittivity and Born charges with their ground state (32 atoms, 24 k-points, further k-points of its own for the field's response): 77 s on 16 vCPUs (Intel Xeon).", "r²SCAN single point with band energies, 2 runs (32 atoms, 24 k-points, bands at 106 k-points): 26 to 41 s each on 16 vCPUs (Intel Xeon).", "r²SCAN single point with band energies, 6 runs (32 atoms, 24 k-points): from 18 s (bands at 1 k-point) to 26 s (bands at 12 k-points) on 4 vCPUs (Intel Xeon), summing to 2.2 min.", "Together these used 47 vCPU-minutes."]}}